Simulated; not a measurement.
{"formula": "Mn4Nb2O9", "space_group": "P-3c1", "property": "electronic permittivity and Born charges", "method": {"name": "HSE06 perturbation theory, with the ions held, on the structure from r²SCAN+U (U = 1.7 eV on Mn), in its magnetic order", "program": "dft", "known_error": "In our tests of HSE06 on 15 magnetic insulators, beside four in which it gave no value or didn't finish, the electronic permittivity was typically 6% from the measured one, and no crystal's mean error was much over 10%, except in two compounds of Eu, whose values were 20 and 51% too high."}, "notes": ["The indices and the reflectance, at normal incidence, hold well below the gap and above the vibrations, and the polarisability is by Clausius and Mossotti's relation. A single permittivity is a mean over directions, and the single index and the reflectance follow from the mean electronic permittivity. The principal indices are listed lowest first, and the birefringence is their spread.", "Tensors have x along a and y in the plane of a and b, and a Born tensor is that of the atom at its site's listed position, with a row for each direction of the field. An element's sites are numbered in the structure's order.", "The structure's stability wasn't tested in HSE06.", "The remaining notes are on the crystal's structure and ground state.", "In our tests on oxides of divalent Mn or Ni, the gap in r²SCAN with a U was mostly too narrow, by up to 1.8 eV.", "r²SCAN+U can choose the wrong magnetic order, or give one to a crystal that really has none."], "values": {"electronic_permittivity": 4.62, "refractive_index": 2.15, "principal_refractive_indices": [2.099, 2.175, 2.175], "birefringence": 0.076, "reflectance_below_the_gap": 0.133, "electronic_polarisability_Å3_per_formula_unit": 22.9, "electronic_permittivity_tensor": [[4.73, 0, 0], [0, 4.73, 0], [0, 0, 4.4]], "born_charges_e": [{"site": "Mn1", "mean": 2.74, "tensor": [[2.69, 0.05, 0], [-0.05, 2.69, 0], [0, 0, 2.83]]}, {"site": "Mn2", "mean": 2.4, "tensor": [[2.69, -0.08, 0], [0.08, 2.69, 0], [0, 0, 1.83]]}, {"site": "Nb", "mean": 5.75, "tensor": [[5.84, 0.13, 0], [-0.13, 5.84, 0], [0, 0, 5.57]]}, {"site": "O1", "mean": -2.42, "tensor": [[-2.99, 0, 0], [0, -1.69, 0.34], [0, 0.27, -2.58]]}, {"site": "O2", "mean": -2.42, "tensor": [[-1.88, 0.72, 0.56], [0.71, -3.26, -0.82], [0.65, -0.86, -2.12]]}]}, "structure": {"cell": {"a": 5.321, "c": 14.316}, "sites": [["Mn", "4d", "1/3", "2/3", 0.0182], ["Mn", "4d", "1/3", "2/3", 0.3022], ["Nb", "4c", 0, 0, 0.1423], ["O", "6f", 0.2782, 0, 0.25], ["O", "12g", 0.0271, 0.336, 0.9142]], "relaxed_in": "r²SCAN+U (U = 1.7 eV on Mn)", "starting_structure": "a measured one from the Crystallography Open Database"}, "ground_state": {"method": "r²SCAN+U", "program": "dft", "energy_above_hull_meV_per_atom": 0, "magnetic_order": "antiferromagnetic"}, "run_times": {"this_property": ["HSE06 single point (30 atoms, 36 k-points, spin-polarised): 2.3 min on 16 vCPUs (Intel Xeon).", "HSE06 DFPT permittivity and Born charges with their ground state (30 atoms, 36 k-points, spin-polarised): 15 min on 32 vCPUs (Intel Xeon).", "Together these used 8.6 vCPU-hours."]}}